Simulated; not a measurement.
{"material": "amorphous SiO₂/largely crystalline HfO₂ with an oxide layer of 75% Ge and 25% Th", "family": "dipole layers between amorphous silica and largely crystalline hafnia", "design": {"dopant": "Ge", "codopant": "Th", "share": 25}, "added_cations_1e14_per_cm2": {"Ge": 5.44, "Th": 1.81}, "method": "Learned potentials made this structure. NEP89 quenched the two films, and PET-MAD relaxed them, and then, with every mass set to 25 u, melted the middle of the stack at 5000 K, held it at 3200 K for 4.5 ps, cooled it to 1400 K in 9 ps and then to 100 K, and relaxed it. r²SCAN at 500 eV (PAW, Γ point, dipole correction) then relaxed it for up to 12 steps, towards 0.12 eV/Å. Atoms tagged 0 stayed where the potentials put them, and those tagged 2 moved as one body. The undoped stacks' and crystalline oxides' values were calculated beforehand in the DFT code, with the same PAW files. A threshold shift is the vacuum step of a blank, which is the same stack with a layer of HfO₂, less this stack's.", "check_against_measurements": "This method missed its check: for six elements, differences between mean shifts were 0.32 V off, where 0.25 was allowed and predicting no change gives 0.44. That supports a large change's direction, and not its size. The other quantities are unchecked. No measured shift was compared for Ge. No measured shift was compared for Th.", "limits": "There is no silicon channel, gate metal or fixed charge, and the layer was put at the interface by hand. The potentials have no explicit long-range electrostatics. PET-MAD's energies favour large dipoles more than r²SCAN's do, so it probably exaggerates differences between layers. The slab's free faces can set its gap. The melt's height is fixed by an assumed volume for each oxide, which the added thickness mostly repeats.", "note": "This is one small glass. Its step scatters from glass to glass by 0.6 to 1.2 V, depending on the layer, so only the mean of many is a prediction. A state's shares are as the DFT code divides it among the atoms, and another division would give other shares.", "zero_of_the_shifts": "The blank only adds HfO₂ to HfO₂, which should shift nothing, yet its vacuum step lies 0.26 ± 0.05 V from that of the stack with no layer, for an unknown cause. So the zero of these shifts is unsure by about that much, and those from the blank were mostly more negative than the measured ones. This layer's mean shift is negative from the blank and positive from the stack with no layer, so the calculation doesn't show which way it moves a threshold.", "threshold_shift_of_all_cells_V": {"mean": -0.106, "standard_error": 0.07, "cells": 124, "mean_from_the_stack_with_no_layer": 0.166}, "r2SCAN": {"vacuum_step_hafnia_less_silica_eV": -1.201, "slab_gap_eV": 3.92, "highest_filled_state_shares": {"Si": 0.0, "O": 0.94, "Hf": 0.05, "Ge": 0.0, "Th": 0.0}, "lowest_empty_state_shares": {"Si": 0.04, "O": 0.58, "Hf": 0.12, "Ge": 0.24, "Th": 0.02}, "threshold_shift_V": -0.04, "largest_force_left_eV_per_angstrom": 0.103, "dopants": {"Ge": {"effective_coordination_number": 4.34, "oxygen_bond_angstrom": 1.789, "share_of_its_oxygens_on_Si": 0.45, "share_of_its_oxygens_on_Hf": 0.41}, "Th": {"effective_coordination_number": 6.29, "oxygen_bond_angstrom": 2.364, "share_of_its_oxygens_on_Si": 0.08, "share_of_its_oxygens_on_Hf": 0.77}}, "Si_O_Si_bridges": 40, "oxygens_on_one_Si": 16, "O_O_bonds": 0}, "structure_from_the_learned_potentials": {"cell_angstrom": [10.5, 10.5, 29.0], "elements": "Si Si O O O O Si Si O Si Si Si O O Si O O O O O Si Si Si O Si Si O O Si Si O Si O O O O O Si Si O O O O O O O O O O O Si O Si O O O Si O O O Si O O O O O O O O Si Si O O O O O Hf Hf Hf O O O Hf O O O O O Hf O Hf O Hf O O O O Hf O O Hf O Hf Hf Hf O O Hf Hf O Hf O O O O O Hf O O O O O Hf Hf Hf O Hf O Hf O O O O O O Hf O O O O O Hf O Hf O O Ge O Ge O O O O O O Ge Ge O Ge Ge O O O O O Th Th O", "tags": "111011101000100000101010100111110001000011100110010010100101111001100101112111111212122221212121122212221112112222121112212121122211112222221121111111111111111111111111", "positions_angstrom": [[3.418, 9.28, 12.58], [8.121, 1.044, 9.077], [2.102, 5.812, 9.524], [2.651, 1.291, 7.108], [3.511, 7.895, 13.594], [10.476, 9.606, 11.789], [6.123, 10.162, 13.586], [8.625, 1.405, 5.999], [3.182, 8.928, 11.032], [2.862, 2.906, 7.039], [1.826, 6.92, 8.392], [10.411, 3.842, 5.949], [6.217, 7.364, 12.611], [6.499, 3.457, 7.272], [7.624, 4.631, 7.316], [4.256, 3.054, 6.118], [7.015, 5.874, 6.493], [8.949, 10.359, 5.576], [8.788, 7.506, 12.265], [7.37, 8.236, 5.451], [0.142, 0.395, 10.874], [3.783, 0.12, 7.146], [2.672, 4.331, 9.857], [3.461, 9.398, 6.115], [7.38, 8.175, 11.829], [7.291, 8.768, 8.657], [8.755, 1.414, 7.642], [3.758, 0.668, 15.044], [6.336, 2.656, 14.19], [7.83, 3.932, 10.151], [5.267, 3.258, 15.303], [2.334, 0.871, 14.33], [2.096, 7.242, 5.246], [6.136, 8.044, 7.767], [7.091, 1.838, 5.513], [0.317, 4.171, 12.816], [9.135, 4.276, 6.862], [0.604, 6.722, 5.733], [6.324, 7.329, 6.303], [3.176, 3.6, 8.498], [6.533, 1.044, 14.329], [0.083, 1.757, 11.744], [7.468, 2.373, 9.773], [7.843, 4.937, 8.88], [9.776, 2.42, 5.367], [7.309, 8.171, 10.191], [1.575, 8.378, 9.054], [1.421, 3.504, 6.532], [3.222, 7.095, 7.569], [5.61, 2.765, 12.724], [3.409, 7.758, 6.09], [8.639, 8.682, 7.698], [8.872, 3.575, 15.532], [4.869, 7.239, 5.582], [4.795, 10.111, 12.657], [10.0, 7.893, 5.468], [8.78, 8.806, 6.049], [1.552, 0.275, 10.042], [7.026, 10.352, 8.905], [6.73, 4.386, 18.271], [0.158, 3.35, 11.449], [7.312, 9.665, 12.582], [1.43, 3.518, 10.464], [5.224, 0.85, 6.922], [3.758, 9.966, 8.607], [9.312, 3.91, 10.766], [3.896, 4.413, 10.94], [0.204, 5.249, 5.112], [0.657, 6.54, 7.35], [2.543, 9.541, 9.656], [5.748, 2.313, 6.4], [9.361, 0.451, 9.903], [0.961, 6.067, 20.314], [5.666, 5.993, 20.31], [7.955, 2.513, 23.882], [4.228, 1.088, 17.769], [7.839, 6.198, 17.505], [5.156, 4.199, 19.678], [5.241, 7.886, 19.69], [1.581, 7.012, 15.759], [6.814, 6.722, 15.87], [2.705, 6.018, 23.876], [10.107, 7.588, 19.698], [10.397, 2.516, 23.825], [9.25, 2.581, 19.431], [7.957, 6.012, 23.877], [2.698, 9.517, 23.88], [10.351, 7.769, 21.868], [9.102, 7.765, 23.455], [3.429, 7.271, 18.829], [6.515, 9.513, 22.355], [5.619, 9.014, 17.795], [9.102, 0.762, 23.457], [9.165, 5.787, 19.21], [7.628, 4.26, 22.065], [5.001, 5.22, 13.52], [9.878, 8.931, 14.572], [3.849, 0.764, 23.455], [5.101, 0.763, 21.87], [7.63, 0.761, 22.069], [5.074, 0.809, 19.686], [5.102, 7.762, 21.868], [3.849, 7.766, 23.452], [3.851, 4.265, 23.456], [10.3, 0.678, 19.631], [6.339, 9.601, 20.262], [3.793, 9.626, 19.798], [1.265, 6.018, 22.349], [5.559, 7.102, 14.483], [4.085, 6.083, 15.791], [6.515, 6.012, 22.354], [7.629, 7.764, 22.067], [5.101, 4.264, 21.872], [10.352, 0.764, 21.869], [9.084, 9.384, 20.017], [10.398, 6.017, 23.822], [2.465, 6.03, 17.455], [3.769, 4.632, 18.252], [1.103, 2.542, 20.144], [2.379, 7.769, 22.061], [2.38, 0.768, 22.063], [1.133, 9.343, 20.15], [6.514, 2.51, 22.355], [7.631, 2.552, 18.327], [1.262, 9.518, 22.35], [8.339, 2.424, 16.524], [7.664, 9.417, 18.522], [10.393, 9.518, 23.824], [1.266, 2.517, 22.352], [2.704, 2.517, 23.881], [3.876, 2.499, 19.829], [6.709, 0.799, 18.361], [9.021, 8.005, 17.597], [6.374, 2.537, 20.178], [5.14, 9.513, 23.822], [9.102, 4.262, 23.452], [5.146, 2.513, 23.829], [5.148, 6.017, 23.828], [7.95, 9.514, 23.888], [2.38, 4.266, 22.065], [1.062, 7.742, 18.23], [10.498, 4.342, 19.75], [10.352, 4.263, 21.866], [4.47, 10.063, 16.543], [1.237, 0.616, 18.269], [2.759, 9.266, 17.144], [4.01, 4.483, 14.994], [0.947, 7.256, 12.893], [5.278, 4.308, 11.98], [5.734, 9.161, 14.865], [10.45, 3.281, 15.248], [2.565, 3.82, 15.866], [2.261, 2.348, 13.637], [9.242, 0.164, 17.887], [6.744, 4.642, 11.138], [2.089, 6.847, 14.108], [10.108, 8.395, 12.954], [1.164, 0.661, 15.403], [2.435, 8.862, 18.922], [1.291, 3.693, 14.215], [7.074, 7.46, 18.973], [7.773, 3.441, 14.285], [1.144, 4.593, 18.088], [2.234, 10.193, 13.186], [2.487, 5.11, 13.827], [0.249, 9.475, 16.497], [2.457, 2.547, 18.058], [8.854, 4.976, 16.321]]}, "structure_after_r2SCAN": {"cell_angstrom": [10.5, 10.5, 29.0], "elements": "Si Si O O O O Si Si O Si Si Si O O Si O O O O O Si Si Si O Si Si O O Si Si O Si O O O O O Si Si O O O O O O O O O O O Si O Si O O O Si O O O Si O O O O O O O O Si Si O O O O O Hf Hf Hf O O O Hf O O O O O Hf O Hf O Hf O O O O Hf O O Hf O Hf Hf Hf O O Hf Hf O Hf O O O O O Hf O O O O O Hf Hf Hf O Hf O Hf O O O O O O Hf O O O O O Hf O Hf O O Ge O Ge O O O O O O Ge Ge O Ge Ge O O O O O Th Th O", "tags": "111011101000100000101010100111110001000011100110010010100101111001100101112111111212122221212121122212221112112222121112212121122211112222221121111111111111111111111111", "positions_angstrom": [[3.581, 9.065, 12.44], [8.172, 1.003, 9.083], [2.113, 5.809, 9.523], [2.651, 1.291, 7.108], [3.689, 7.686, 13.437], [10.529, 9.586, 11.803], [6.284, 9.963, 13.42], [8.625, 1.405, 5.999], [3.271, 8.75, 10.901], [2.862, 2.906, 7.039], [1.826, 6.92, 8.392], [10.411, 3.842, 5.949], [6.427, 7.163, 12.527], [6.499, 3.457, 7.272], [7.624, 4.631, 7.316], [4.256, 3.054, 6.118], [7.015, 5.874, 6.493], [8.949, 10.359, 5.576], [8.993, 7.316, 12.007], [7.37, 8.236, 5.451], [0.182, 0.346, 10.848], [3.783, 0.12, 7.146], [2.775, 4.366, 9.86], [3.461, 9.398, 6.115], [7.552, 7.992, 11.726], [7.291, 8.768, 8.657], [8.755, 1.414, 7.642], [3.944, 0.501, 14.863], [6.449, 2.476, 13.973], [8.0, 3.92, 10.13], [5.398, 3.071, 15.109], [2.505, 0.673, 14.173], [2.096, 7.242, 5.246], [6.136, 8.044, 7.767], [7.091, 1.838, 5.513], [0.373, 4.086, 12.845], [9.135, 4.276, 6.862], [0.604, 6.722, 5.733], [6.324, 7.329, 6.303], [3.176, 3.6, 8.498], [6.656, 0.872, 14.108], [0.091, 1.738, 11.662], [7.609, 2.356, 9.808], [7.843, 4.937, 8.88], [9.776, 2.42, 5.367], [7.359, 8.079, 10.119], [1.544, 8.384, 9.017], [1.421, 3.504, 6.532], [3.222, 7.095, 7.569], [5.676, 2.623, 12.529], [3.409, 7.758, 6.09], [8.639, 8.682, 7.698], [9.0, 3.286, 15.297], [4.869, 7.239, 5.582], [4.976, 9.868, 12.472], [10.0, 7.893, 5.468], [8.78, 8.806, 6.049], [1.619, 0.235, 10.073], [7.026, 10.352, 8.905], [6.929, 4.137, 18.049], [0.276, 3.33, 11.427], [7.516, 9.468, 12.482], [1.656, 3.498, 10.603], [5.224, 0.85, 6.922], [3.758, 9.966, 8.607], [9.534, 3.954, 10.611], [4.122, 4.517, 10.778], [0.204, 5.249, 5.112], [0.657, 6.54, 7.35], [2.565, 9.492, 9.633], [5.748, 2.313, 6.4], [9.418, 0.341, 9.848], [1.181, 5.799, 20.068], [5.874, 5.732, 20.068], [8.174, 2.249, 23.639], [4.444, 0.85, 17.568], [8.067, 5.918, 17.307], [5.359, 3.947, 19.441], [5.443, 7.623, 19.455], [1.738, 6.761, 15.52], [7.024, 6.522, 15.713], [2.924, 5.754, 23.632], [10.331, 7.329, 19.464], [10.616, 2.252, 23.582], [9.469, 2.321, 19.142], [8.176, 5.748, 23.634], [2.918, 9.253, 23.636], [10.57, 7.505, 21.625], [9.321, 7.501, 23.211], [3.637, 7.014, 18.609], [6.734, 9.249, 22.111], [5.809, 8.791, 17.575], [9.322, 0.498, 23.214], [9.358, 5.523, 19.016], [7.847, 3.996, 21.822], [5.181, 5.073, 13.402], [10.012, 8.595, 14.423], [4.068, 0.5, 23.212], [5.32, 0.499, 21.627], [7.849, 0.497, 21.825], [5.292, 0.545, 19.461], [5.32, 7.498, 21.625], [4.068, 7.502, 23.208], [4.07, 4.001, 23.213], [10.504, 0.418, 19.393], [6.554, 9.332, 20.026], [4.002, 9.376, 19.574], [1.484, 5.754, 22.105], [5.743, 6.906, 14.371], [4.263, 5.864, 15.665], [6.734, 5.748, 22.11], [7.848, 7.5, 21.823], [5.32, 3.999, 21.628], [10.571, 0.5, 21.626], [9.294, 9.128, 19.796], [10.617, 5.753, 23.579], [2.64, 5.775, 17.244], [3.942, 4.367, 18.04], [1.314, 2.293, 19.898], [2.598, 7.504, 21.817], [2.599, 0.503, 21.82], [1.347, 9.047, 19.914], [6.733, 2.246, 22.112], [7.819, 2.297, 18.095], [1.482, 9.254, 22.106], [8.399, 2.139, 16.254], [7.874, 9.151, 18.3], [10.612, 9.254, 23.581], [1.485, 2.252, 22.108], [2.923, 2.253, 23.637], [4.086, 2.238, 19.617], [6.943, 0.529, 18.154], [9.266, 7.721, 17.423], [6.589, 2.284, 19.934], [5.359, 9.249, 23.579], [9.321, 3.998, 23.209], [5.365, 2.249, 23.585], [5.367, 5.753, 23.585], [8.169, 9.249, 23.644], [2.599, 4.002, 21.822], [1.288, 7.462, 17.994], [10.695, 4.085, 19.518], [10.571, 3.998, 21.623], [4.661, 9.84, 16.336], [1.474, 0.329, 18.088], [2.973, 9.002, 16.912], [4.155, 4.306, 14.797], [1.168, 7.126, 12.625], [5.441, 4.219, 11.854], [5.908, 8.973, 14.704], [10.574, 2.91, 15.091], [2.679, 3.643, 15.66], [2.367, 2.137, 13.465], [9.47, -0.108, 17.649], [6.996, 4.581, 11.219], [2.25, 6.625, 13.868], [10.275, 8.192, 12.776], [1.362, 0.424, 15.265], [2.656, 8.604, 18.692], [1.432, 3.469, 14.136], [7.253, 7.199, 18.707], [7.901, 3.235, 14.043], [1.324, 4.319, 17.856], [2.408, 9.982, 13.05], [2.672, 4.896, 13.609], [0.454, 9.184, 16.297], [2.66, 2.285, 17.866], [9.029, 4.683, 16.095]]}, "run_times": ["melt and quench of 2 cells with the learned potential PET-MAD, 64 runs (168 atoms): 2,076 to 5,942 s each on 4 vCPUs (AMD EPYC, Intel Xeon).", "r²SCAN relaxation, 127 runs (168 atoms): 163 to 1,431 s each on 16 vCPUs (AMD EPYC, Intel Xeon).", "HSE06 single point, 4 runs (168 atoms): 518 to 877 s each on 16 vCPUs (AMD EPYC, Intel Xeon)."]}